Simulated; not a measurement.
{"formula": "Cs3TlCe2S6", "space_group": "C2/m", "property": "effective masses", "method": {"name": "r²SCAN+rVV10 without spin–orbit coupling or phonons, as the bare bands' conductivity masses, averaged over each edge's carriers at 300 K", "program": "The DFT code and BoltzTraP2 26.3.1"}, "notes": ["A carrier's mass is the harmonic mean over directions.", "The distance to the next band is the least at one k-point, among the states within 0.1 eV of the edge.", "A density-of-states mass gives the effective density of states at 300 K, and can lie under the conductivity mass where a band isn't parabolic.", "Spin–orbit coupling on its heavy atoms can change the masses markedly.", "Values are capped at 50 mₑ. A heavier mass is only rough, and the interpolation's noise can make it far too light.", "Coordinates of k are in the reciprocal axes of the conventional cell.", "The remaining notes are on the crystal's structure and ground state.", "r²SCAN leaves the 4f electron of trivalent Ce at the Fermi level, which can make an insulator a metal. A partly filled 4f shell has several states in r²SCAN, and a calculation can end in one that is up to 0.1 eV per atom above the lowest.", "Without spin–orbit coupling, a narrow gap in r²SCAN+rVV10 of a compound of Sb, Te, Hg or Tl can be too wide as well as too narrow.", "With spin–orbit coupling a gap in r²SCAN+rVV10 is usually too narrow, so it needn't be nearer the real one than the gap without."], "caution": "Some of these results are doubtful; see the notes after them.", "structure": {"cell": {"a": 19.914, "b": 4.211, "c": 9.39, "beta": 107.3}, "sites": [["Cs", "2a", 0, 0, 0], ["Cs", "4i", 0.3505, 0, 0.6659], ["Tl", "2c", 0, 0, 0.5], ["Ce", "4i", 0.3294, 0, 0.167], ["S", "4i", 0.1743, 0, 0.6462], ["S", "4i", 0.1817, 0, 0.0418], ["S", "4i", 0.4643, 0, 0.2456]], "relaxed_in": "r²SCAN+rVV10", "starting_structure": "a calculated one from the Alexandria database"}, "values": {"electron_mass_mₑ": 42, "electron_masses_by_direction_mₑ": {"along b": 15, "at 8° from the normal to the ab plane": "over 50", "at 8° from a": "over 50"}, "electron_density_of_states_mass_mₑ": 32, "effective_density_of_conduction_states_at_300_K_per_cm3": 4.5e+21, "conduction_bottom_at": "zone-boundary point k = (0.5, 0.5, −0.5)", "distance_to_the_next_conduction_band_eV": 0.0, "hole_mass_mₑ": 1.7, "hole_masses_by_direction_mₑ": {"along b": 1.2, "at 8° from the normal to the ab plane": 1.3, "at 8° from a": 8.5}, "hole_density_of_states_mass_mₑ": 1.9, "effective_density_of_valence_states_at_300_K_per_cm3": 6.4e+19, "valence_top_at": "zone-boundary point k = (0, 0, 0.5)", "distance_to_the_next_valence_band_eV": 0.61}, "ground_state": {"method": "r²SCAN+rVV10", "program": "dft", "energy_above_hull_meV_per_atom": 34, "magnetic_order": "none"}, "notes_on_the_results": {"notes": ["Electrons, whose edge lies at the zone-boundary point k = (0.5, 0.5, −0.5): 15.1 mₑ along b, 270 at 8° from the normal to the ab plane and 1100 at 8° from a, with a harmonic mean of 42.5. Their density-of-states mass, with all bands and valleys, is 32.0 mₑ. Two bands meet at the edge, to within 5 meV.", "The gap of these bands, 0.57 eV, is well under HSE06's with spin–orbit coupling, 1.22, so their edges may be other states than the real ones, or have other shapes.", "The conduction band may be cerium's 4f, which r²SCAN misplaces.", "The remaining notes are on the crystal's structure and ground state.", "Its Ce comes out tetravalent, with no moment, which is doubtful in a compound without N, O, F or Cl: in our tests Ce was trivalent in all 30 such compounds that had a gap and a measured structure, though most of their formulas ask for that. So the real crystal, if it exists, may have moments on Ce, and then a narrower gap or none, whatever the method's usual error."], "on_the_method": {"known_error": "We have no test on bands as narrow as its electrons', whose masses depend strongly on the functional, and whose real carriers often hop as small polarons."}}, "run_times": {"this_property": ["r²SCAN+rVV10 single point with band energies, 6 runs (12 atoms, 80 k-points): from 8 s (bands at 1 k-point) to 33 s (bands at 320 k-points) on 16 vCPUs, summing to 2.2 min.", "BoltzTraP2, band interpolation and Boltzmann transport (12 atoms, 14 bands, 525 irreducible k-points): 7 s on 4 vCPUs (AMD EPYC).", "Together these used 35 vCPU-minutes."]}}